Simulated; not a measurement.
{"formula": "La2IrPd3Sb4", "space_group": "P-4m2", "property": "Bader charges", "method": {"name": "r²SCAN, with Bader's analysis of the density", "program": "our DFT code", "known_error": "In our tests on over 100 crystals, our DFT code's and VASP's mean charges of an element differed by 0.01 e in the median, and by about 0.3 e at most, in perchlorates, where our DFT code's match a calculation with all the electrons."}, "notes": ["Sites are numbered by element in the order of the structure's list, and are given only where an element's atoms differ by 0.05 e or more.", "A Bader charge is not an oxidation state: in a salt it's usually smaller, and in an alloy it also counts how the atoms share the space.", "Our own script averages the atoms' charges, and gives any maximum of the density on a bond between two like atoms of a non-metal or metalloid to those atoms.", "Electrons between the atoms, as in an electride, count as an atom's unless the density has a maximum there.", "The values leave out spin–orbit coupling."], "structure": {"cell": {"a": 4.651, "c": 10.513}, "sites": [["La", "2g", 0, 0.5, 0.2379], ["Ir", "1a", 0, 0, 0], ["Pd", "1b", 0.5, 0.5, 0], ["Pd", "2g", 0, 0.5, 0.6276], ["Sb", "1c", 0.5, 0.5, 0.5], ["Sb", "1d", 0, 0, 0.5], ["Sb", "2g", 0, 0.5, 0.875]], "relaxed_in": "r²SCAN", "starting_structure": "a calculated one from the Alexandria database"}, "values": {"mean_charges_e": {"La": 1.62, "Ir": -1.12, "Pd": -0.72, "Sb": 0.01}, "charges_of_unlike_sites_e": {"Pd1": -0.59, "Pd2": -0.79, "Sb1": -0.02, "Sb2": -0.02, "Sb3": 0.05}, "mean_basin_volumes_Å3": {"La": 23.2, "Ir": 24.1, "Pd": 20.9, "Sb": 23.5}}, "ground_state": {"method": "r²SCAN", "program": "our DFT code", "energy_above_hull_meV_per_atom": 67, "magnetic_order": "none"}, "run_times": {"this_property": ["Our DFT code, r²SCAN single point with Bader charges (10 atoms, 384 k-points): 41 s on 4 vCPUs (AMD EPYC)."]}}